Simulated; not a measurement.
{"film": "IrAl", "face": "IrAl(110)", "precursor": "Ir(C2H4)2Cp", "co_reactants": ["Al(C2H5)3"], "abbreviations": {"CpH": "cyclopentadiene, C5H6", "Cp": "cyclopentadienyl, C5H5"}, "about": "A calculated cycle of thermal atomic layer deposition (ALD), in growth on one face of the film itself, so it says nothing of nucleation on another material. Its values are calculated, and use a measurement only where they say so. The precursor and the process may never have been tried, and volatility wasn't calculated. * marks an adsorbed species, (g) a gas and (s) a solid. Formulas show which atoms are joined, and no multiple bonds.", "caveat": "In rev-vdW-DF2's tests of this slab with Cl, CO and an adatom, a finer k-mesh than the energies' moved an energy of adsorption by up to 0.04 eV (2.2%), a wider cell (where the site was the same) by 0.02 eV (1.0%), and more held layers by 0.08 eV (4.1%), where the percentages are of those energies' mean size.", "series": ["Thermal ALD on IrAl(110) with Al(C2H5)3, in which the metal's precursor changes", "Thermal ALD on IrAl(110) from Ir(C2H4)2Cp, in which the co-reactant changes", "Thermal ALD from Ir(C2H4)2Cp and Al(C2H5)3, in which the film or its face changes"], "conditions": "Ir(C2H4)2Cp at 10 Pa for 2 s, then Al(C2H5)3 at 100 Pa for 10 s, each followed by 5 s in vacuum. Single Al(C2H5)3 units are in equilibrium with larger molecules, which are taken to land as such units with no barrier.", "method": {"slab": "The slab was cut from the crystal at rev-vdW-DF2's lattice (a = 3.006 Å), and is 6.5 Å thick, with its lowest 50% of atoms held and Al and Ir outermost. In rev-vdW-DF2 it had the lowest surface energy, by only 1 to 3%, of 8 endings of 5 low-index faces that aren't polar, each in its smallest cell, at chemical potentials midway between those of the film's equilibria with its two neighbouring solids.", "dft": "Plane-wave PAW DFT in our DFT code. Each adsorbed fragment and each step was calculated alone on a slab about 11 to 14 Å wide. Learned potentials proposed poses and paths, and rev-vdW-DF2 gave the structures and the adsorbates' harmonic vibrations. r²SCAN+rVV10, optB88-vdW and RPBE are single points on those. optB88-vdW is close kin to rev-vdW-DF2, so their agreement shows little. RPBE has no dispersion, and can leave a molecule unbound on those structures, which acts as a false barrier to its landing, so its kinetics means little for bulky precursors.", "network": "The steps were listed by rule: the loss of each ligand, the scissions of small fragments, chosen transfers of H and of ligands, and the ways to volatile products. A step outside that list may be faster. A metal complex or silane that any of our cycles doses is taken only in the pose in which it lands, even where a step makes it on the face. Some have a form that is lower by 0.2 to about 2 eV, so such a step can be far too slow. A larger ligand breaks down only by the one or two routes that a rough search with the learned potential PET-MAD found easiest, and takes H in one order. That choice matters: for one Ru precursor, adding other cycles' carbon fragments cut the growth 7 to 600 times, and the precursor's own deposition thousands of times. The co-reactant by itself runs on all this cycle's steps, which depend on the precursor's ligands, so its own deposit, and whether growth counts as self-limited, can differ greatly between cycles on one face.", "rates": "Harmonic transition-state theory, on the adsorbates' own modes less a saddle's lowest, with those under 50 cm⁻¹ raised to that, and ideal gases with their full entropy. There's no tunnelling, and equivalent paths count once. Diffusion and a molecule's landing in its adsorbed state are assumed to have no barrier. An atom joins or leaves a solid, with no barrier, as a bare adatom. On a flat face a lone one usually lies well above the solid, so the last ligand may leave more easily at a real step or island. A metal atom can also do so with one of the face's O, as at a kink, and in a further run with one halogen. Either can give etching, which may or may not be real. Where DFT's layers of a compound film's own elements, or of Al or Zn, gather into islands, atoms also pass straight between those and the solids, which can speed etching as well as growth, though a step's values are a lone adatom's. Other atoms first have to leave theirs.", "simulation": "Our own mean-field rate equations, with 15 sites a nm² and nothing fitted to measurements, ran from the clean face for up to 100 cycles. Residues can go on building up for thousands, so even a growth that isn't marked as still changing may later fall, or stop. By-products never return, one with a metal, Si or B but no C or H leaves no faster than its vapour pressure in that functional allows (where it isn't also a reactant, and the calculated solids and 100 Pa of O2 can make it up; RPBE's is often many powers of ten above the others', and can give false etching), and the face keeps its structure. In a cycle, residues stay on top and block the face, and a solid that their chemical potentials favour is only noted. The precursor was also run by itself, on the steps that all its cycles on this face share, and once more with its metal's carbides, nitrides, oxides and phosphides free to grow and one atomic layer of the film within reach. Any carbon of its own can also become graphite, with no barrier, in a third such run, and in no other. In those three its own O, and its N except on a nitride, are crowded as its other fragments are. No other solid has a surface of its own, so the model can miss the growth of an oxide that ends a real window. The cycles ended sooner only where they repeated exactly, or were very slow to integrate. Any others are marked as still changing if their deposit varied by over 5% plus 0.005 atoms a nm² in the last 30, unless they swing. A swing's mean can depend on the time steps. The metal and each calculated compound of the film's two elements can grow, with no barrier to nucleation or to mixing, though a bare metal atom reaches a compound only through its pure solid, and one atomic layer of the earlier film can react in each cycle, or in the whole of a reactant's run by itself. Many windows rest on that depth. Bare foreign adatoms that are under 1e-20 a site name no solid, unless the face also holds islands of them, or bare carbon chains.", "crowding": "A fragment's binding weakens as in DFT's layers of it, or of one with the same two or more atoms other than H, and steeply beyond the densest, which a small cell can make too sharp for a large ligand. Any other, and NH3, is raised by the layer's spreading pressure times its van der Waals footprint, and if it's volatile by at most its binding. Any attraction in DFT's layers is left out, unless single atoms gather into islands. A gas with a calculated vapour pressure counts as volatile above 1e-4 Pa, a sharp switch that can itself start or stop the growth. Only this cycle's own layers lend their curves, so another cycle on this face may crowd the same fragment differently. A molecule that may lie on top of the layer takes almost no room, so one that evaporates slowly can pile up past a layer. A metal complex's saddle is raised as its reactants are, and any other by the mean of its two sides. There are no hydrogen bonds between unlike species, so NH3 and H2O are hindered too much. In 5678 of our rev-vdW-DF2 calculations of a fragment or a saddle in a layer of another, made after this rule was chosen, the mean rise was 0.52 eV, and 0.80 eV by this rule, whose mean error was 0.50 eV (77% of the rises' mean size). 40% of those layers were of O, CO, Cl or F, and 75% on pure metals. A full layer can jam, since a step's products need their whole size in it, which can give a false lack of growth. Growth can be very sensitive to those sizes: making one residue 7% smaller cut one cycle's a hundredfold, and giving fragments that differ only in H their own sizes, in place of one, moved some onsets by over 200 K, in several functionals alike. The model also assumes that H crowds only H, that bare metal atoms crowd only each other, that a co-reactant's own O, N, halogen, Si, B, Al or Zn species crowd only each other (but for O beside a halide or oxide precursor), and that all the rest crowd each other. In DFT's layers those groups do crowd each other. The assumption stands in for a real layer's defects and for reactions on top of it, so the groups' amounts can add up to more than a real face holds. One further run has a single group. Where a layer was calculated in two cells, and its lone fragment binds more strongly in the wider one than in the narrower, that gain is left out, as is any smaller repulsion."}, "checks_against_measurements": ["This model missed our pass mark against published processes (70% of each outcome right, and temperatures within 50 K, better than guessing their median and 75% in order). So did an earlier version, whose cases guided its changes. It ran at its own doses, on flat faces, and is fitted to no case, but wasn't built blind to any. Growth counted, self-limited or not, at any temperature that the paper tried, unless one foreign solid stayed favoured. The figures are rev-vdW-DF2's. Its new cases are too few for a pass. Of 6 processes that grew the metal, it grew it in 3, but all of those are just old cases with one more dose. In 6 that grew an oxide or a nitride, it grew no metal, but nothing else either. For 7 precursors, its temperatures of decomposition were a mean 219 K from the published ones (42% of the absolute temperature; +162 K with its sign), or 120 K (23%; +40 K) if their carbon can become graphite, against 85 K for guessing their median. Many of the published ones are only upper bounds, and one is disputed. On the old cases, which are no test of the changes, it grew the metal in 19 of the 24 that did (RPBE in 4, and rev-vdW-DF2 in 2 if every adsorbate crowds every other), and wrongly in 3 of the 11 that didn't. It was off by 78 K (16%; +58 K) in 18 lowest reported temperatures of growth, against 47 K for guessing, and by 267 K (50%; +255 K) in 8 of decomposition, or 126 K (24%; +37 K) with graphite, against 86 K. Temperatures outside 50 to 650 °C count as those ends, and without graphite 9 of the 15 precursors didn't decompose below 650 °C. Most of the processes that grew the metal burn the ligands of Ru, Rh or Ir, and none confirms the model's growth from a chloride, or of a silicide or an aluminide.", "Against the tabulated enthalpies of 26 whole reactions of 12 precursors (halides, carbonyls and RuO₄), for each molecule of precursor, the mean absolute error was 1.57 eV (47% of the mean size) in rev-vdW-DF2, 1.59 (47%) in r²SCAN+rVV10, 1.94 (57%) in optB88-vdW and 1.76 (52%) in RPBE. Every one was too far uphill in every method, so the methods' spread doesn't show this error. VASP repeated three of them in all but RPBE, and was a further 0.05 to 0.36 eV uphill (2% to 13% of the error). In rev-vdW-DF2, 93 differences between them of over 0.3 eV (5.1 on average) were 15% off, and 95% had the right sign. So rev-vdW-DF2 missed our pass mark (0.5 eV and 15%). For 3 that burn two precursors' ligands, the mean absolute error was 5.53 eV (8.9% of the mean size) in rev-vdW-DF2, 4.46 (7.1%) in r²SCAN+rVV10, 5.67 (9.1%) in optB88-vdW and 4.88 (7.8%) in RPBE. So rev-vdW-DF2 missed our pass mark (the same).", "Against 15 barriers of small molecules on Ru, Rh, Ir and NiAl, derived from measurements (three are those of functionals that match molecular beams, one of them RPBE), the mean absolute error was 0.41 eV (46% of the mean size) in rev-vdW-DF2, 0.50 (55%) in r²SCAN+rVV10, 0.35 (39%) in optB88-vdW and 0.16 (18%) in RPBE. On average rev-vdW-DF2 put the 7 from the gas 0.56 eV (77%) too low, the 5 splittings on the surface 0.29 eV (31%) too low and the 3 recombinations 0.28 eV (22%) too high. In rev-vdW-DF2, 29 differences between them of over 0.2 eV (0.87 on average) were 58% off, and 86% had the right sign. So rev-vdW-DF2 missed our pass mark (0.2 eV and 25%, with differences under 50% off and 85% right in sign). RPBE met it. Trends between faces are barely tested. No measured case had a halogen, a precursor or a large ligand, or was on Mo or a silicide.", "Against 9 binding energies of H, O and small molecules on Ru, Rh and Ir, derived from measurements, the mean absolute error was 0.33 eV (29% of the mean size) in rev-vdW-DF2, 0.49 (43%) in r²SCAN+rVV10, 0.33 (29%) in optB88-vdW and 0.29 (25%) in RPBE. In rev-vdW-DF2, all of them were too strong. RPBE's error is mostly that of NH₃ and two alkanes, which it binds too weakly or not at all. In rev-vdW-DF2, 7 differences between them of over 0.2 eV (0.61 on average) were 25% off, and 100% had the right sign. So rev-vdW-DF2 missed our pass mark (0.2 eV and 25%, with differences under 50% off and 85% right in sign). Trends between faces are barely tested. No measured case had a halogen, a precursor or a large ligand, or was on Mo or a compound."], "this_network": {"fragments": 61, "steps": {"with a saddle": 74, "with no saddle on their lowest proposed path": 3, "with an estimated top": 4}, "layers": 12}, "how_steps_are_given": "Each functional's list is the reaction energy and the barrier (electronic, in eV), and log10 of the rate constant per second at 200, 300 and 400 °C. All are for the bare face, and count from reactants that lie apart, so crowding changes them. A rate is the constant times each reactant's coverage, and a landing's is for one site at its dose's pressure. The bonds and the prefactor are rev-vdW-DF2's, and the prefactor goes with the electronic barrier at 300 °C. The lists of fastest steps rank only scissions, chosen transfers and desorption, and not additions or most other reverse steps, which may be faster.", "cycle": {"simulation": "rev-vdW-DF2's at 400 °C", "outcome": "no growth of IrAl, with solid C favoured", "route": "A closed route for one unit of film, which doesn't run at any useful rate. It's pieced together from the commonest steps in any of that simulation's cycles, with a preference for taking up a co-reactant and for ordinary by-products.", "net": {"reaction": "Ir(C2H4)2Cp(g) + 2 Al(C2H5)3(g) → IrAl(s) + Al(C2H5)2Cp(g) + 5 C2H4(g) + C2H6(g) + H2(g)", "electronic energy, and free energy at 200, 300 and 400 °C with each gas at 1 bar, in eV": {"rev-vdW-DF2": [-0.34, -3.94, -4.6, -5.25], "r²SCAN+rVV10": [-0.19, -3.78, -4.45, -5.1], "optB88-vdW": [-0.34, -3.94, -4.6, -5.25], "RPBE": [-0.75, -4.35, -5.01, -5.66]}, "agreement": "The functionals agree on the sign at 300 °C, where they differ by up to 0.56 eV, or 12% of its mean size.", "by_other_methods": {"about": "Enthalpy at 298 K, partly from measurement. The gases and the solid's free atoms are in each method, in Gaussians, with rev-vdW-DF2's vibrations. The atoms condense by their elements' measured enthalpies of sublimation (CRC Handbook, 2000), and a compound forms from its elements in rev-vdW-DF2. It has no spin–orbit coupling, whose lowering of a heavy atom would put deposition further downhill. No rate or simulation uses it. Against the tabulated enthalpies of 12 reductions of gaseous halides and oxides by H₂, the mean absolute error was 0.46 eV (20% of the mean size) in ωB97M-V, 0.55 (23%) in ωB97M(2) and 0.35 (15%) in CCSD(T). So ωB97M-V missed our pass mark (0.5 eV and 15%). On the 26 reactions by which the slabs' methods were checked, the mean absolute error was 0.72 eV (21% of the mean size) in ωB97M-V, 0.85 (25%) in ωB97M(2) and 0.32 (9.4%) in CCSD(T). On the 3 that burn ligands, the mean absolute error was 1.68 eV (2.7% of the mean size) in ωB97M-V, 1.68 (2.7%) in ωB97M(2) and 0.32 (2.1%) in CCSD(T) (on the 1 that gave a value). No scored case had Rh or Ir.", "enthalpy_at_25_°C_eV": {"CCSD(T)": -0.27, "ωB97M-V": -0.3, "ωB97M(2)": 0.51}}}, "doses": [{"dose": "Ir(C2H4)2Cp", "sum": "Ir(C2H4)2Cp(g) + Al* → IrAl(s) + CCHCHCHC* + 2 C2H4(g) + H2(g)", "steps": [{"step": "Ir(C2H4)2Cp(g) → Ir(C2H4)2(Cp)*", "rev-vdW-DF2": [-0.66, 0.0, 3.7, 3.6, 3.6], "r²SCAN+rVV10": [-0.84, 0.0, 3.7, 3.6, 3.6], "optB88-vdW": [-0.72, 0.0, 3.7, 3.6, 3.6], "RPBE": [0.39, 0.39, -5.7, -4.7, -4.0]}, {"step": "Ir(C2H4)2(Cp)* → Ir(cyclo[CCHCHCHCH])(C2H4)2* + H*", "rev-vdW-DF2": [-2.01, 0.09, 12.7, 12.6, 12.6], "r²SCAN+rVV10": [-2.34, 0.04, 13.0, 13.1, 13.0], "optB88-vdW": [-1.75, 0.16, 11.9, 12.0, 12.0], "RPBE": [-0.82, 0.31, 10.3, 10.6, 10.9], "bonds_at_the_saddle": "C–H 1.47 Å", "log10_prefactor": 13.4}, {"step": "Ir(cyclo[CCHCHCHCH])(C2H4)2* → Ir(C2H4)2* + cyclo[CCHCHCHCH]*", "rev-vdW-DF2": [0.42, 0.79, 5.2, 6.8, 7.9], "r²SCAN+rVV10": [0.56, 1.03, 2.7, 4.7, 6.1], "optB88-vdW": [0.23, 0.6, 7.3, 8.5, 9.3], "RPBE": [-0.02, 0.53, 8.0, 9.0, 9.8], "bonds_at_the_saddle": "Ir–C 2.44 Å", "log10_prefactor": 13.7}, {"step": "Ir(C2H4)2* → Ir(C2H4)* + C2H4*", "rev-vdW-DF2": [-0.13, 0.72, 5.9, 7.2, 8.1], "r²SCAN+rVV10": [-0.16, 0.76, 5.6, 6.9, 7.8], "optB88-vdW": [-0.05, 0.75, 5.6, 7.0, 7.9], "RPBE": [-0.27, 0.85, 4.6, 6.1, 7.1], "bonds_at_the_saddle": "Ir–C 2.38 Å", "log10_prefactor": 13.5}, {"step": "cyclo[CCHCHCHCH]* → cyclo[CCCHCHCH]* + H*", "rev-vdW-DF2": [-0.34, 0.47, 9.2, 9.9, 10.4], "r²SCAN+rVV10": [-0.44, 0.41, 9.9, 10.5, 10.9], "optB88-vdW": [-0.32, 0.5, 8.9, 9.7, 10.2], "RPBE": [-0.32, 0.5, 9.0, 9.7, 10.2], "bonds_at_the_saddle": "C–H 1.43 Å", "log10_prefactor": 14.1}, {"step": "cyclo[CCCHCHCH]* → CCHCHCHC*", "rev-vdW-DF2": [-0.34, 0.81, 4.7, 6.2, 7.2], "r²SCAN+rVV10": [-0.4, 0.86, 4.3, 5.8, 6.9], "optB88-vdW": [-0.27, 0.81, 4.8, 6.2, 7.2], "RPBE": [-0.35, 0.87, 4.1, 5.7, 6.8], "bonds_at_the_saddle": "C–C 2.25 Å", "log10_prefactor": 13.3}, {"step": "Ir(C2H4)* → Ir* + C2H4*", "note": "Its lowest proposed path had no saddle. Any further barrier is the height of a pose on that path over the lowest one.", "rev-vdW-DF2": [0.43, 1.11, 1.0, 3.1, 4.6], "r²SCAN+rVV10": [0.42, 1.14, 0.7, 2.9, 4.4], "optB88-vdW": [0.43, 1.11, 1.0, 3.2, 4.7], "RPBE": [0.73, 1.48, -3.0, -0.1, 1.9], "log10_prefactor": 12.9}, {"step": "C2H4* → C2H4(g)", "times": "2", "rev-vdW-DF2": [1.34, 1.34, 3.1, 5.4, 7.0], "r²SCAN+rVV10": [1.57, 1.57, 0.6, 3.3, 5.2], "optB88-vdW": [1.24, 1.24, 4.1, 6.3, 7.7], "RPBE": [0.69, 0.69, 10.0, 11.1, 11.9], "log10_prefactor": 17.2}, {"step": "2 H* → H2*, with no saddle by assumption", "note": "Many starts of H2* fell apart as they relaxed on the learned potential PET-MAD, so the simulation lets it split and rejoin with no saddle, beside any path that has one. DFT didn't test that.", "reaction_energy_eV": {"rev-vdW-DF2": 1.2, "r²SCAN+rVV10": 1.43, "optB88-vdW": 1.09, "RPBE": 1.04}}, {"step": "H2* → H2(g)", "rev-vdW-DF2": [0.04, 0.04, 11.7, 11.6, 11.5], "r²SCAN+rVV10": [0.04, 0.04, 11.7, 11.6, 11.5], "optB88-vdW": [0.06, 0.06, 11.5, 11.5, 11.4], "RPBE": [-0.01, 0.0, 12.2, 12.0, 11.9], "log10_prefactor": 11.9}, {"step": "Ir* → Ir(s)", "reaction_energy_eV": {"rev-vdW-DF2": -1.71, "r²SCAN+rVV10": -1.82, "optB88-vdW": -1.55, "RPBE": -1.53}}, {"step": "Ir(s) + Al* → IrAl(s)", "reaction_energy_eV": {"rev-vdW-DF2": -0.97, "r²SCAN+rVV10": -1.13, "optB88-vdW": -0.99, "RPBE": -1.17}}]}, {"dose": "Al(C2H5)3", "sum": "2 Al(C2H5)3(g) + CCHCHCHC* → Al(C2H5)2Cp(g) + Al* + 3 C2H4(g) + C2H6(g)", "steps": [{"step": "Al(C2H5)3(g) → Al(C2H5)3*", "times": "2", "rev-vdW-DF2": [-2.06, 0.0, 4.9, 4.8, 4.8], "r²SCAN+rVV10": [-2.34, 0.0, 4.9, 4.8, 4.8], "optB88-vdW": [-2.05, 0.0, 4.9, 4.8, 4.8], "RPBE": [-0.58, 0.0, 4.5, 3.6, 3.0]}, {"step": "Al(C2H5)3* → Al(C2H5)2* + C2H5*, with no saddle by assumption", "times": "2", "note": "Many starts of Al(C2H5)3* fell apart as they relaxed on the learned potential PET-MAD, so the simulation lets it split and rejoin with no saddle, beside any path that has one. DFT didn't test that.", "reaction_energy_eV": {"rev-vdW-DF2": -0.47, "r²SCAN+rVV10": -0.59, "optB88-vdW": -0.36, "RPBE": -0.49}}, {"step": "Al(C2H5)2* → Al(C2H5)* + C2H5*", "times": "2", "rev-vdW-DF2": [-0.37, 0.36, 9.4, 10.0, 10.5], "r²SCAN+rVV10": [-0.32, 0.45, 8.4, 9.2, 9.8], "optB88-vdW": [-0.38, 0.34, 9.5, 10.2, 10.6], "RPBE": [-0.53, 0.3, 10.0, 10.5, 10.9], "bonds_at_the_saddle": "Al–C 2.81 Å", "log10_prefactor": 13.1}, {"step": "CCHCHCHC* → cyclo[CCCHCHCH]*", "rev-vdW-DF2": [0.34, 1.15, 1.1, 3.2, 4.7], "r²SCAN+rVV10": [0.4, 1.26, 0.0, 2.3, 3.9], "optB88-vdW": [0.27, 1.08, 2.0, 3.9, 5.3], "RPBE": [0.35, 1.22, 0.4, 2.6, 4.2], "bonds_at_the_saddle": "C–C 2.25 Å", "log10_prefactor": 13.4}, {"step": "Al(C2H5)* → Al* + C2H5*", "rev-vdW-DF2": [0.7, 1.51, -3.5, -0.8, 1.2], "r²SCAN+rVV10": [0.79, 1.75, -6.0, -2.8, -0.6], "optB88-vdW": [0.75, 1.55, -3.9, -1.1, 0.9], "RPBE": [1.09, 1.94, -8.0, -4.5, -2.0], "bonds_at_the_saddle": "Al–C 2.69 Å", "log10_prefactor": 12.6}, {"step": "C2H5* → C2H4* + H*", "times": "3", "rev-vdW-DF2": [-0.64, 0.55, 7.5, 8.3, 8.9], "r²SCAN+rVV10": [-0.8, 0.49, 8.2, 8.9, 9.4], "optB88-vdW": [-0.52, 0.68, 6.1, 7.2, 7.9], "RPBE": [-0.49, 0.7, 6.0, 7.0, 7.8], "bonds_at_the_saddle": "C–H 1.55 Å", "log10_prefactor": 13.2}, {"step": "cyclo[CCCHCHCH]* + H* → cyclo[CCHCHCHCH]*", "rev-vdW-DF2": [0.34, 0.81, 3.6, 5.1, 6.2], "r²SCAN+rVV10": [0.44, 0.85, 3.2, 4.8, 5.9], "optB88-vdW": [0.32, 0.82, 3.5, 5.0, 6.1], "RPBE": [0.32, 0.81, 3.6, 5.1, 6.1], "bonds_at_the_saddle": "C–H 1.43 Å", "log10_prefactor": 12.2}, {"step": "cyclo[CCHCHCHCH]* + H* → (Cp)*", "rev-vdW-DF2": [-0.39, 0.52, 7.0, 8.0, 8.7], "r²SCAN+rVV10": [-0.38, 0.54, 6.9, 7.9, 8.5], "optB88-vdW": [-0.37, 0.55, 6.7, 7.7, 8.4], "RPBE": [-0.34, 0.52, 7.0, 8.0, 8.7], "bonds_at_the_saddle": "C–H 1.57 Å", "log10_prefactor": 12.6}, {"step": "Al(C2H5)* + (Cp)* → Al(C2H5)(Cp)*", "rev-vdW-DF2": [-0.18, 1.0, 2.9, 4.3], "r²SCAN+rVV10": [-0.32, 1.08, 0.8, 2.7, 4.1], "optB88-vdW": [-0.1, 1.09, 0.7, 2.7, 4.1], "RPBE": [0.07, 1.19, -0.4, 1.8, 3.3], "bonds_at_the_saddle": "Al–C 4.60 Å", "log10_prefactor": 12.3}, {"step": "Al(C2H5)(Cp)* + C2H5* → Al(C2H5)2(Cp)*", "rev-vdW-DF2": [0.32, 0.8, 4.3, 5.7, 6.7], "r²SCAN+rVV10": [0.28, 0.73, 5.1, 6.4, 7.3], "optB88-vdW": [0.32, 0.86, 3.6, 5.2, 6.3], "RPBE": [0.49, 0.92, 3.1, 4.7, 5.9], "bonds_at_the_saddle": "Al–C 3.54 Å", "log10_prefactor": 12.8}, {"step": "Al(C2H5)2(Cp)* → Al(C2H5)2Cp(g)", "rev-vdW-DF2": [3.3, 3.3, -13.3, -7.2, -3.0], "r²SCAN+rVV10": [3.89, 3.89, -19.6, -12.4, -7.4], "optB88-vdW": [3.0, 3.0, -10.1, -4.6, -0.8], "RPBE": [1.17, 1.17, 9.4, 11.5, 13.0], "log10_prefactor": 21.8}, {"step": "C2H5* + H* → C2H6*", "rev-vdW-DF2": [0.08, 0.67, 5.1, 6.4, 7.3], "r²SCAN+rVV10": [0.16, 0.65, 5.3, 6.6, 7.5], "optB88-vdW": [-0.01, 0.7, 4.8, 6.1, 7.1], "RPBE": [-0.25, 0.63, 5.5, 6.8, 7.6], "bonds_at_the_saddle": "C–H 1.52 Å", "log10_prefactor": 12.3}, {"step": "C2H4* → C2H4(g)", "times": "3", "values": "as above"}, {"step": "C2H6* → C2H6(g)", "rev-vdW-DF2": [0.22, 0.22, 11.8, 12.1, 12.2], "r²SCAN+rVV10": [0.26, 0.26, 11.4, 11.7, 11.9], "optB88-vdW": [0.28, 0.28, 11.3, 11.6, 11.8], "RPBE": [-0.12, 0.0, 13.0, 13.1, 13.1], "log10_prefactor": 14.1}]}]}, "competing_reactions": {"fastest_steps_of_each_reactant_and_ligand": {"Ir(C2H4)2(Cp)*": [{"step": "Ir(C2H4)2(Cp)* → Ir(cyclo[CCHCHCHCH])(C2H4)2* + H*", "values": "as above"}, {"step": "Ir(C2H4)2(Cp)* → Ir(C2H4)2Cp(g)", "rev-vdW-DF2": [0.66, 0.66, 11.1, 12.1, 12.8], "r²SCAN+rVV10": [0.84, 0.84, 9.2, 10.6, 11.5], "optB88-vdW": [0.72, 0.72, 10.5, 11.7, 12.4], "RPBE": [-0.39, 0.0, 13.0, 13.1, 13.1], "log10_prefactor": 18.0}, {"step": "Ir(C2H4)2(Cp)* + H* → Ir(C2H4)2* + CpH*", "note": "Its top is the highest of several saddles.", "rev-vdW-DF2": [-2.15, 0.99, -0.4, 1.4, 2.7], "r²SCAN+rVV10": [-2.41, 0.98, -0.3, 1.5, 2.8], "optB88-vdW": [-2.03, 1.03, -0.8, 1.1, 2.4], "RPBE": [-1.35, 1.72, -8.2, -5.0, -2.8], "bonds_at_the_saddle": "Ir–C 2.12 Å, C–H 2.31 Å", "log10_prefactor": 10.1}], "Al(C2H5)3*": [{"step": "Al(C2H5)3* → Al(C2H5)2* + C2H5*", "note": "Its lowest proposed path had no saddle. Any further barrier is the height of a pose on that path over the lowest one.", "rev-vdW-DF2": [-0.47, 0.0, 12.5, 12.5, 12.5], "r²SCAN+rVV10": [-0.59, 0.0, 12.3, 12.3, 12.3], "optB88-vdW": [-0.36, 0.0, 12.8, 12.7, 12.6], "RPBE": [-0.49, 0.0, 12.8, 12.7, 12.6], "log10_prefactor": 12.5}, {"step": "Al(C2H5)3* → Al(C2H5)3(g)", "rev-vdW-DF2": [2.06, 2.06, -2.4, 1.3, 3.8], "r²SCAN+rVV10": [2.34, 2.34, -5.4, -1.2, 1.7], "optB88-vdW": [2.05, 2.05, -2.2, 1.4, 3.9], "RPBE": [0.58, 0.58, 13.0, 13.1, 13.1], "log10_prefactor": 19.4}], "C2H4*": [{"step": "C2H4* → CH2CH* + H*", "rev-vdW-DF2": [0.05, 0.68, 6.7, 7.7, 8.5], "r²SCAN+rVV10": [-0.02, 0.64, 7.2, 8.1, 8.8], "optB88-vdW": [0.14, 0.8, 5.4, 6.7, 7.5], "RPBE": [0.14, 0.78, 5.6, 6.8, 7.7], "bonds_at_the_saddle": "C–H 1.52 Å", "log10_prefactor": 13.7}, {"step": "C2H4* → C2H4(g)", "values": "as above"}, {"step": "C2H4* → 2 CH2*", "rev-vdW-DF2": [0.96, 1.93, -6.7, -3.3, -0.9], "r²SCAN+rVV10": [0.93, 2.05, -7.9, -4.3, -1.7], "optB88-vdW": [1.05, 1.9, -6.4, -3.0, -0.6], "RPBE": [1.05, 2.03, -7.7, -4.1, -1.6], "bonds_at_the_saddle": "C–C 2.75 Å", "log10_prefactor": 13.7}], "(Cp)*": [{"step": "(Cp)* → cyclo[CCHCHCHCH]* + H*", "rev-vdW-DF2": [0.39, 0.91, 4.9, 6.4, 7.4], "r²SCAN+rVV10": [0.38, 0.91, 4.8, 6.4, 7.4], "optB88-vdW": [0.37, 0.92, 4.7, 6.3, 7.3], "RPBE": [0.34, 0.85, 5.5, 6.9, 7.9], "bonds_at_the_saddle": "C–H 1.57 Å", "log10_prefactor": 14.4}], "C2H5*": [{"step": "C2H5* → CH3CH* + H*", "rev-vdW-DF2": [-0.12, 0.46, 9.0, 9.6, 10.1], "r²SCAN+rVV10": [-0.23, 0.4, 9.7, 10.2, 10.6], "optB88-vdW": [0.0, 0.59, 7.7, 8.5, 9.2], "RPBE": [0.0, 0.54, 8.1, 8.9, 9.5], "bonds_at_the_saddle": "C–H 1.56 Å", "log10_prefactor": 13.7}, {"step": "C2H5* → C2H4* + H*", "values": "as above"}, {"step": "C2H5* → CH2* + CH3*", "rev-vdW-DF2": [0.37, 1.54, -3.4, -0.6, 1.3], "r²SCAN+rVV10": [0.29, 1.51, -3.0, -0.3, 1.6], "optB88-vdW": [0.46, 1.66, -4.6, -1.6, 0.5], "RPBE": [0.48, 1.7, -5.1, -2.0, 0.1], "bonds_at_the_saddle": "C–C 1.93 Å", "log10_prefactor": 13.0}]}, "the_precursor_alone": {"about": "One dose and purge of the precursor on the clean face at 400 °C, in rev-vdW-DF2's simulation.", "gases_given_off_less_taken_up_per_nm2": {"H2(g)": 6.6, "C2H4(g)": 4.6, "Ir(C2H4)2Cp(g)": -3.0}, "left_on_each_nm2": {"CCHCHCC*": 1.8, "CCHCHCHC*": 1.3, "C2*": 1.0, "CCHCHC*": 0.21, "Ir*": 0.065}, "one_of_its_routes": "Ir(C2H4)2Cp(g) → Ir(s) + CCHCHCHC* + 2 C2H4(g) + H2(g)", "steps": [{"step": "Ir(C2H4)2Cp(g) → Ir(C2H4)2(Cp)*", "values": "as above"}, {"step": "Ir(C2H4)2(Cp)* → Ir(cyclo[CCHCHCHCH])(C2H4)2* + H*", "values": "as above"}, {"step": "Ir(cyclo[CCHCHCHCH])(C2H4)2* → Ir(C2H4)2* + cyclo[CCHCHCHCH]*", "values": "as above"}, {"step": "Ir(C2H4)2* → Ir(C2H4)* + C2H4*", "values": "as above"}, {"step": "cyclo[CCHCHCHCH]* → cyclo[CCCHCHCH]* + H*", "values": "as above"}, {"step": "cyclo[CCCHCHCH]* → CCHCHCHC*", "values": "as above"}, {"step": "Ir(C2H4)* → Ir* + C2H4*", "values": "as above"}, {"step": "C2H4* → C2H4(g)", "times": "2", "values": "as above"}, {"step": "2 H* → H2*, with no saddle by assumption", "values": "as above"}, {"step": "H2* → H2(g)", "values": "as above"}, {"step": "Ir* → Ir(s)", "values": "as above"}]}, "by_thermodynamics": {"about": "Each reactant's most favourable overall reaction by itself or with the film, whatever its rate, among the calculated solids and this network's gases, by rev-vdW-DF2's free energy at 300 °C.", "Ir(C2H4)2Cp": {"reaction": "Ir(C2H4)2Cp(g) → Ir(s) + 23/4 C(s) + 13/4 CH4(g)", "electronic energy, and free energy at 200, 300 and 400 °C with each gas at 1 bar, in eV": {"rev-vdW-DF2": [-5.13, -6.44, -6.68, -6.92], "r²SCAN+rVV10": [-5.27, -6.58, -6.82, -7.06], "optB88-vdW": [-5.21, -6.52, -6.77, -7.0], "RPBE": [-4.32, -5.63, -5.88, -6.11]}, "agreement": "The functionals agree on the sign at 300 °C, where they differ by up to 0.94 eV, or 14% of its mean size."}, "Al(C2H5)3": {"reaction": "1/2 IrAl(s) + Al(C2H5)3(g) → 1/2 IrAl3(s) + 9/4 C(s) + 15/4 CH4(g)", "electronic energy, and free energy at 200, 300 and 400 °C with each gas at 1 bar, in eV": {"rev-vdW-DF2": [-2.57, -4.08, -4.36, -4.63], "r²SCAN+rVV10": [-2.7, -4.21, -4.49, -4.76], "optB88-vdW": [-2.45, -3.96, -4.24, -4.51], "RPBE": [-2.46, -3.97, -4.25, -4.52]}, "agreement": "The functionals agree on the sign at 300 °C, where they differ by up to 0.25 eV, or 6% of its mean size."}}, "decomposition_in_the_gas": {"method": "Single points in Gaussian bases in our DFT code, on PBE0-D3(BJ) structures, for the single steps that a search with the learned potential OrbMol-v2 found likeliest. Saddles have transition-state theory's rates, and bonds that break without one a ceiling, from rejoining at every collision. The rates are for 10 Pa of the vapour in 100 Pa of N2, and are forward ones alone, so less is lost where the products rejoin. Surfaces, chains and routes of several steps aren't counted, and can be far faster. Against 5 measured rates of silanes' and aluminium alkyls' eliminations at high pressure, the rates were off by a mean factor of 18.1 in ωB97M-V, 19.8 in PBE0-D3(BJ) and 86.0 in r²SCAN-D4. As free-energy barriers, in ωB97M-V, 8 differences between them of over 0.2 eV (0.68 on average) were 29% off, and 100% had the right sign. So ωB97M-V missed our pass mark (tenfold, with differences under 50% off and 85% right in sign). No transition metal's rate was checked, nor the slowing at low pressure. These rates aren't in the simulation.", "Ir(C2H4)2Cp": {"fastest_at_400_°C": "Ir(C2H4)2Cp → Ir(C2H4)Cp + C2H4", "log10 of a ceiling on the calculated channels' forward rate per second at 200, 300 and 400 °C": {"ωB97M-V": [-3.6, 0.2, 2.9], "PBE0-D3(BJ)": [-4.6, -0.6, 2.2], "r²SCAN-D4": [-4.5, -0.5, 2.4], "ωB97M(2)": [-5.3, -1.1, 1.8], "CCSD(T)": [-4.0, -0.1, 2.7]}}, "Al(C2H5)3": {"fastest_at_400_°C": "Al(C2H5)3 → AlH(C2H5)2 + C2H4", "log10 of the calculated channels' forward rate per second at 200, 300 and 400 °C": {"ωB97M-V": [-1.5, 1.0, 2.8], "PBE0-D3(BJ)": [-0.8, 1.6, 3.3], "r²SCAN-D4": [0.5, 2.6, 4.2], "ωB97M(2)": [-2.0, 0.6, 2.4], "CCSD(T)": [-1.8, 0.8, 2.6]}}}}, "simulated_growth": {"about": "Simulated every 25 °C. Growth is the metal's atoms a nm² in the last cycle, and counts from 0.15. It's unlimited, as in chemical vapour deposition, if it's over 30 or if a dose of the precursor by itself still deposits over a quarter as much after 200 to 1,900 s of it, on the shared steps, which lack any traps or routes that this cycle's add. That deposit may then still be changing, by tenfold or more. What one reactant deposits otherwise is named at about that share, and etching is a net loss of the metal. Such rates assume an endless supply of gas. Self-limited growth needn't be saturated, since the cycle may clear the residues that stop a reactant by itself. A window is where growth is self-limited, the metal's share of the deposit is within 9 at.% of the film's, the precursor doesn't go on depositing with its residues, and no foreign solid is named. One is named only if it's favoured at the end of every dose (in unlimited growth, of the precursor's), among the elements and the incomplete set of compounds, nearly all binary, that were calculated. The face also has to hold over one atom a nm² of each of its foreign elements, even if only in whole ligands, so a solid may be favoured within a window too. Of several, the one that gains most for each of its atoms is named, though another may be more stable. All four functionals put every checked deposition from a halide, a carbonyl or RuO4 too far uphill, by about half of its enthalpy's mean size, so a lack of growth, or etching, may be false even where they agree.", "doubt": "The precursor's carbon has no sink in the model's main runs, so any that stays shuts the face, and limits the growth by assumption. A lack of deposition by the precursor alone, or a window's upper end, is therefore no sign that it's stable. In the other limit, if its carbon can also become graphite with no barrier, which may be too easy, the precursor alone first goes on depositing at 425 °C in rev-vdW-DF2. Only bare C atoms and chains become graphite, so any other fragments can jam the face, and delay that by over 100 K.", "rev-vdW-DF2": {"outcomes": {"50 to 175 °C": "no growth of IrAl", "200 to 500 °C": "no growth of IrAl, with solid C favoured", "525 °C": "no growth of IrAl, with solid C favoured; the co-reactant by itself, from the clean face, goes on depositing its own metal", "550 °C": "no growth of IrAl, with solid C favoured", "575 to 650 °C": "the cycles deposit an excess of the co-reactant's metal, with solid C favoured; the co-reactant by itself, from the clean face, goes on depositing its own metal"}, "°C": [100, 150, 200, 250, 300, 350, 400], "Ir in a cycle": [0, 0, 0, 0, 0, 0, 0], "Al in a cycle": [0, 0, 0, 0, 0, 0, 0], "Ir from the precursor alone, with no sink for its carbon": [0.021, 0, 0, 0, 0, 0, 0], "Ir from the precursor alone, if its residues can form solids, and its carbon graphite, with no barrier": [0.021, 0, 0, 0, 0, 0, 0], "still_changing_in_the_last_cycle": "200 and 550 °C", "C left in broken ligands by its first dose": [11, 13, 18, 19, 19, 19, 18], "at_400_°C_where_the_cycles_give_no_growth": {"left_on_each_nm2": {"Al(C2H5)*": 4.7, "CCHCHCC*": 2.8, "CCHCHC*": 1.3, "Al*": 0.25}}}, "r²SCAN+rVV10": {"outcomes": {"50 to 200 °C": "no growth of IrAl", "225 to 525 °C": "no growth of IrAl, with solid C favoured", "550 to 575 °C": "no growth of IrAl, with solid C favoured; the co-reactant by itself, from the clean face, goes on depositing its own metal", "600 to 650 °C": "the cycles deposit an excess of the co-reactant's metal, with solid C favoured; the co-reactant by itself, from the clean face, goes on depositing its own metal"}, "°C": [100, 150, 200, 250, 300, 350, 400], "Ir in a cycle": [0, 0, 0, 0, 0, 0, 0], "Al in a cycle": [0, 0, 0, 0.0059, 0, 0, 0], "Ir from the precursor alone, with no sink for its carbon": [0.027, 0, 0, 0, 0, 0, 0], "Ir from the precursor alone, if its residues can form solids, and its carbon graphite, with no barrier": [0.027, 0, 0.01, 0, 0, 0, 0], "still_changing_in_the_last_cycle": "525 to 575 °C", "C left in broken ligands by its first dose": [11, 14, 18, 17, 19, 18, 17], "at_400_°C_where_the_cycles_give_no_growth": {"left_on_each_nm2": {"Al(C2H5)*": 4.7, "CCHCHC*": 2.2, "Al*": 2.2, "CCHCHCC*": 1.8}}}, "optB88-vdW": {"outcomes": {"50 to 175 °C": "no growth of IrAl", "200 to 650 °C": "no growth of IrAl, with solid C favoured"}, "°C": [100, 150, 200, 250, 300, 350, 400], "Ir in a cycle": [0, 0, 0, 0, 0, 0, 0], "Al in a cycle": [0, 0, 0.013, 0, 0, 0, 0], "Ir from the precursor alone, with no sink for its carbon": [0.021, 0, 0, 0, 0, 0, 0], "Ir from the precursor alone, if its residues can form solids, and its carbon graphite, with no barrier": [0.021, 0, 0, 0, 0, 0, 0.099], "still_changing_in_the_last_cycle": "550 °C", "C left in broken ligands by its first dose": [11, 14, 19, 19, 19, 19, 19], "at_400_°C_where_the_cycles_give_no_growth": {"left_on_each_nm2": {"Al(C2H5)*": 4.7, "CCHCHCC*": 3.5, "CCHCHC*": 0.69, "C2*": 0.16}, "most_limiting_step": "The face is still slowly filling with C, of which the doses remove less than they bring."}}, "RPBE": {"outcomes": {"50 to 100 °C": "no growth of IrAl", "125 to 650 °C": "no growth of IrAl, with solid C favoured"}, "°C": [100, 150, 200, 250, 300, 350, 400], "Ir in a cycle": [0, 0, 0, 0, 0, 0, 0], "Al in a cycle": [0, 0, 0, 0, 0, 0.0087, 0], "Ir from the precursor alone, with no sink for its carbon": [0, 0, 0, 0, 0, 0, 0], "Ir from the precursor alone, if its residues can form solids, and its carbon graphite, with no barrier": [0, 0, 0, 0, 0, 0, 0], "still_changing_in_the_last_cycle": "350 °C", "C left in broken ligands by its first dose": [0, 0, 0, 0, 0, 0, 0], "at_400_°C_where_the_cycles_give_no_growth": {"left_on_each_nm2": {"Al(C2H5)*": 4.7, "Al*": 3.8, "C2*": 3.7, "CCHCHC*": 1.8}}}, "rev-vdW-DF2, if every adsorbate crowds every other": {"50 to 200 °C": "no growth of IrAl", "225 to 650 °C": "no growth of IrAl, with solid C favoured"}}, "one_simulated_cycle": {"about": "Cycle 100 of rev-vdW-DF2's simulation at 400 °C, on each nm². Only the largest amounts are given.", "doses": [{"dose": "Ir(C2H4)2Cp", "gases_given_off_less_taken_up": {}, "left_after_its_purge": {"Al(C2H5)*": 4.7, "CCHCHCC*": 2.8, "CCHCHC*": 1.3, "Al*": 0.25, "CCHCHCHC*": 0.077, "C2*": 0.054}, "change_in_solids": {}}, {"dose": "Al(C2H5)3", "gases_given_off_less_taken_up": {}, "left_after_its_purge": {"Al(C2H5)*": 4.7, "CCHCHCC*": 2.8, "CCHCHC*": 1.3, "Al*": 0.25, "CCHCHCHC*": 0.077, "C2*": 0.054}, "change_in_solids": {}}]}, "simulated_window_up_to_400_°C": {"rev-vdW-DF2": "none", "r²SCAN+rVV10": "none", "optB88-vdW": "none", "RPBE": "none", "agreement": "No functional has one.", "rev-vdW-DF2, if every adsorbate crowds every other": "none"}}